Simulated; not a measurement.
{"formula": "ZrCuZn11", "space_group": "C2/m", "property": "relaxed structure and formation energy", "method": {"name": "r²SCAN", "program": "dft", "known_error": "On alloys and other crystals with few anions or none in our tests, it missed measured formation enthalpies by 0.05 eV per atom and volumes by 1.5% on average. Its competing phases and elements may have used any of our builds. Put on one zero, their energies agreed within 0.13 meV per atom in nine of ten, but about one magnetic run in fifty ended in another state."}, "notes": ["A learned potential took the relaxation's first steps, and DFT finished it. No distortion of lower symmetry was looked for, except any that an order of spins or orbitals brings, so the crystal may be unstable against one.", "The hull is built from a list of measured and predicted phases of these elements, in the same method. Most of those were relaxed by a learned potential and then loosely by DFT, which in a few left the potential's cell as it was.", "In our tests the cohesive energies of 22 transition metals missed by 0.4 eV per atom on average, and a compound carries its elements' errors in proportion.", "The states at the Fermi level are averaged over about 0.1 eV.", "A label such as Zn1 counts that element's sites, in the structure's order.", "The formation energy is relative to ω-Zr (lower in r²SCAN than its usual form), fcc Cu and hcp Zn.", "Our list of phases has no other structure of this formula, so none was compared."], "values": {"formation_energy_eV_per_atom": -0.177, "energy_above_hull_meV_per_atom": 0, "cohesive_energy_eV_per_atom": 2.16, "band_gap_eV": 0.0, "states_at_fermi_level_per_eV_per_atom": 0.19, "unenhanced_sommerfeld_coefficient_mJ_per_K2_per_mol_of_atoms": 0.44, "density_g_per_cm3": 7.8, "volume_Å3_per_atom": 14.32, "magnetic_order": "none", "dimensions_of_bonding": 3, "is_polar": false, "nearest_neighbours_Å": {"Cu–Zn": 2.49, "Zn–Zn": 2.51, "Zr–Zn": 3.01}, "neighbours": {"Zr": "18 Zn at 3.01 to 3.29 Å and 2 Cu at 3.30 Å", "Cu": "10 Zn (4 at 2.49, 2 at 2.52 and 4 at 2.59 Å) and 2 Zr at 3.30 Å [icosahedron]", "Zn1": "8 Zn (4 at 2.51 and 4 at 2.63 Å), 2 Cu at 2.52 Å and 2 Zr at 3.29 Å [icosahedron]", "Zn2": "10 Zn at 2.52 to 2.69 Å and 2 Zr at 3.29 Å [icosahedron]", "Zn3": "1 Cu at 2.49 Å, 9 Zn at 2.51 to 2.84 Å and 2 Zr at 3.10 and 3.12 Å [distorted icosahedron]", "Zn4": "12 Zn at 2.58 to 3.15 Å, 1 Cu at 2.59 Å and 1 Zr at 3.01 Å"}, "lowest_mixture_of_other_formulas": [{"formula": "ZrCu2Zn20", "space_group": "Fd-3m", "share_of_atoms": 0.434, "formation_energy_eV_per_atom": -0.129, "structure_is_from": "the Materials Project"}, {"formula": "Zr5Zn39", "space_group": "C2/m", "share_of_atoms": 0.396, "formation_energy_eV_per_atom": -0.203, "structure_is_from": "the Materials Project"}, {"formula": "ZrCu3Zn9", "space_group": "C2/m", "share_of_atoms": 0.17, "formation_energy_eV_per_atom": -0.195, "structure_is_by_analogy": true}], "energy_above_that_mixture_meV_per_atom": -8}, "structure": {"cell": {"a": 5.031, "b": 12.16, "c": 6.576, "beta": 112.31}, "sites": [["Zr", "2a", 0, 0, 0], ["Cu", "2d", 0, 0.5, 0.5], ["Zn", "2c", 0, 0, 0.5], ["Zn", "4e", 0.25, 0.25, 0], ["Zn", "8j", 0.1037, 0.3944, 0.2148], ["Zn", "8j", 0.1854, 0.1734, 0.3539]], "relaxed_in": "r²SCAN", "before_relaxation": {"source": "a calculated one from the Alexandria database", "space_group": "C2/m", "cell": {"a": 5.172, "b": 12.29, "c": 6.657, "beta": 112.76}, "sites": [["Zr", "2a", 0, 0, 0], ["Cu", "2d", 0, 0.5, 0.5], ["Zn", "2c", 0, 0, 0.5], ["Zn", "4e", 0.25, 0.25, 0], ["Zn", "8j", 0.1032, 0.3942, 0.2149], ["Zn", "8j", 0.1855, 0.1731, 0.3533]]}}, "notes_on_the_results": {"notes": ["The relaxed crystal is itself among the listed phases, one from Alexandria.", "No lower state came from starting with parallel or opposed spins."]}, "run_times": {"relaxation_and_ground_state": ["The learned potential PET-MAD, first guess at the structure, which DFT may not use (13 atoms): 12 s on 4 vCPUs (AMD EPYC).", "r²SCAN single point, 2 runs (13 atoms): 17 s (192 k-points, light settings) and 18 s (48 k-points, spin-polarised) on 4 vCPUs (AMD EPYC).", "r²SCAN single point, 8 runs: from 10 s (13 atoms, 192 k-points, spin-polarised, light settings) to 34 s (26 atoms, 96 k-points, spin-polarised, light settings) on 16 vCPUs (AMD EPYC), summing to 2.8 min.", "r²SCAN relaxation, 2 runs (13 atoms): 17 s (240 k-points, 4 steps) and 25 s (480 k-points, 5 steps) on 16 vCPUs (AMD EPYC).", "r²SCAN single point with band energies (13 atoms, 288 k-points, bands at 338 k-points): 18 s on 16 vCPUs (AMD EPYC).", "Together these used 64 vCPU-minutes."]}}